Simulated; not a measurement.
{"title": "The residual resistivity of Mo (bcc) with I on sites of Mo, 6.0 for each 100 of all its sites", "composition, at.%": {"Mo": 94.0, "I": 6.0}, "the perfect crystal": "Mo (bcc), Im-3m (229)", "series": ["The residual resistivity of Mo (bcc) with I on sites of Mo", "The residual resistivity of Mo (bcc) with defects, about 6 for each 100 of all the crystal's sites", "The residual resistivity of metals with I on sites of the host, about 6 for each 100 of all the crystal's sites"], "method": "The Kubo–Greenwood formula, summed by our own script on the levels and velocities of plane-wave PAW DFT in VASP 6.6.1, in r²SCAN, PBEsol and LDA, all on structures that PBEsol relaxed at 400 eV on 2×2×2 k-points. Each method has one self-consistent run on each cell, on 8 other inequivalent k-points, at 400 eV, with a Gaussian smearing of 0.1 eV and the PBE PAW datasets Mo and I. The runs have no spin, and no moments were tried. A periodic cell conducts perfectly by itself, so each one's conductivity, as a mean over directions, was summed with an added scattering rate η of 0.1 to 0.5 eV (a Lorentzian's half width), and fitted to 1/(ρ + aη) + cη. The result is the cells' mean ρ, and the extrapolation is our own. The atoms are at rest, so it leaves out phonons, as well as grain boundaries, surfaces, spin–orbit coupling and localisation beyond the cell.", "structures found by": "Three supercells of different shapes each had 200 Mo sites. In each, 12 random Mo atoms were replaced by I. Each cell was shaken and relaxed on the learned potential PET-MAD, and PBEsol then relaxed its atoms and its cell. The disorder is frozen in, and wasn't annealed. We didn't calculate whether the crystal would hold so much, or would hold it in this form, so a real film may instead have other defects, clusters or a second phase.", "our tests": "We compared about 680 of our results with about 3 defects for each 100 sites, in PBEsol, with the dilute limit by another method and program, which they needn't match exactly. In hosts with ample carriers, about 530 defects with no spin gave a median of 0.99 times that limit, with four fifths between 0.78 and 1.22 times, and all between 0.3 and 2.5. Another 70 weak scatterers, whose limit is under 5 µΩ·cm, gave 0.8 to 2.3 times, and 34 that were run with spin 0.2 to 1.9. In semimetals and other hosts with few carriers, 46 gave 0.1 to 3.3 times. That leaves out the cases that we call unresolved and ten whose guests lay in another place, and no larger amount was compared. The functionals share these errors, so their spread is no bound on them.", "lab check": "This method narrowly passed its lab check on crystals. r²SCAN (or PBEsol, for three with moments) was off by a factor of 1.32 on average, where our limit for passing is 1.35, against the measured residual resistivities of 21 crystals with 2 to 26% of vacancies or solutes. It gave 0.6 to 1.3 times the measured value, but 3.5 times for one nitride whose perfect crystal is unstable. It put in the right order all ten pairs that differ only in amount, and whose measured values differ by over 20%. None had interstitials or exchanged atoms, and none was of NiAl, TiN, Ru, Mo, Rh or Ir.", "results": {"r²SCAN": {"the residual resistivity, in µΩ·cm": 50.2, "the same from each cell alone, µΩ·cm": [53.4, 48.3, 48.9], "the same from η of 0.2 to 0.6 eV, µΩ·cm": 52.0, "the same for the perfect crystal, which should give zero, µΩ·cm": 0.1, "states at the Fermi level, per eV and atom": 0.59, "the perfect crystal's states there": 0.52}, "PBEsol": {"the residual resistivity, in µΩ·cm": 48.1, "the same from each cell alone, µΩ·cm": [50.9, 45.4, 47.9], "the same from η of 0.2 to 0.6 eV, µΩ·cm": 50.0, "the same for the perfect crystal, which should give zero, µΩ·cm": 0.1, "states at the Fermi level, per eV and atom": 0.65, "the perfect crystal's states there": 0.57}, "LDA": {"the residual resistivity, in µΩ·cm": 47.4, "the same from each cell alone, µΩ·cm": [50.1, 44.7, 47.5], "the same from η of 0.2 to 0.6 eV, µΩ·cm": 49.3, "the same for the perfect crystal, which should give zero, µΩ·cm": 0.1, "states at the Fermi level, per eV and atom": 0.65, "the perfect crystal's states there": 0.57}}, "the methods' range, as % of their mean": 6, "the resistivity over the number of defects for each 100 of all the sites, µΩ·cm": {"r²SCAN": 8.4, "PBEsol": 8.0, "LDA": 7.9}, "each element's rough share of the states at the Fermi level within the atoms' spheres, in r²SCAN, %": {"Mo": 98, "I": 2}, "the relaxed cells, in PBEsol": {"density, g/cm³": 10.5, "the perfect crystal's density, g/cm³": 10.5, "swelling over the perfect crystal with as many sites, % by volume (unsure by 0.5 points or more)": 2.1, "the largest principal strain of any cell against the perfect crystal, at equal volumes, % (unsure by up to 2 points)": 0.2, "rms move of the atoms from their sites, Å": 0.07, "shortest and typical distance from an atom of the first element to the nearest of the second, Å": {"I–I": [3.05, 3.38], "I–Mo": [2.58, 2.69], "Mo–Mo": [2.57, 2.66]}}, "the first cell": {"vectors, Å": [[-3.147, -6.287, -12.578], [3.141, -12.56, 6.284], [-14.14, -1.572, 4.712]], "atoms, Å": [["Mo", -9.44, -18.84, -3.16], ["Mo", -7.91, -17.28, -4.71], ["Mo", -6.29, -15.7, -6.3], ["Mo", -6.32, -18.88, -3.13], ["Mo", -3.12, -15.69, -6.24], ["Mo", -1.55, -14.11, -7.83], ["Mo", -1.51, -17.3, -4.72], ["Mo", -14.14, -14.13, -4.72], ["Mo", -12.56, -12.6, -6.25], ["Mo", -14.13, -17.27, -1.58], ["Mo", -12.56, -15.69, -3.14], ["Mo", -11.01, -14.12, -4.71], ["Mo", -9.45, -12.54, -6.26], ["Mo", -7.87, -10.93, -7.85], ["Mo", -6.31, -9.41, -9.41], ["Mo", -4.72, -7.8, -11.01], ["Mo", -12.59, -18.84, -0.01], ["Mo", -11.0, -17.28, -1.57], ["Mo", -9.45, -15.71, -3.14], ["Mo", -7.88, -14.13, -4.66], ["Mo", -6.27, -12.53, -6.26], ["Mo", -4.71, -10.97, -7.78], ["Mo", -3.13, -9.41, -9.39], ["Mo", -7.87, -17.28, -1.64], ["Mo", -6.32, -15.67, -3.13], ["Mo", -4.73, -14.06, -4.72], ["Mo", -3.14, -12.54, -6.29], ["Mo", -1.57, -11.0, -7.84], ["Mo", -4.73, -17.3, -1.52], ["Mo", -3.19, -15.75, -3.19], ["Mo", -1.56, -14.12, -4.79], ["Mo", 0.03, -15.76, -3.19], ["Mo", -15.74, -9.39, -6.26], ["Mo", -14.13, -7.81, -7.85], ["Mo", -14.13, -10.99, -4.66], ["Mo", -12.54, -9.42, -6.26], ["Mo", -10.99, -7.85, -7.87], ["Mo", -14.13, -14.13, -1.59], ["Mo", -12.57, -12.56, -3.14], ["Mo", -10.99, -11.0, -4.73], ["Mo", -9.42, -9.42, -6.29], ["Mo", -7.86, -7.86, -7.85], ["Mo", -6.26, -6.32, -9.39], ["Mo", -12.57, -15.71, -0.02], ["Mo", -11.0, -14.15, -1.59], ["Mo", -9.44, -12.58, -3.15], ["Mo", -7.85, -10.98, -4.71], ["Mo", -6.3, -9.41, -6.28], ["Mo", -4.72, -7.84, -7.86], ["Mo", -3.12, -6.3, -9.43], ["Mo", -11.06, -17.27, 1.56], ["Mo", -9.46, -15.67, -0.05], ["Mo", -7.85, -14.14, -1.59], ["Mo", -6.31, -12.55, -3.15], ["Mo", -4.72, -10.99, -4.72], ["Mo", -3.14, -9.42, -6.27], ["Mo", -1.58, -7.86, -7.85], ["Mo", -6.28, -15.68, -0.02], ["Mo", -4.79, -14.14, -1.57], ["Mo", -3.2, -12.52, -3.19], ["Mo", -1.58, -10.99, -4.74], ["Mo", -3.18, -15.75, 0.03], ["Mo", 0.01, -12.55, -3.24], ["Mo", 0.0, -15.79, -0.01], ["Mo", -14.14, -7.85, -4.71], ["Mo", -12.6, -6.31, -6.32], ["Mo", -14.15, -11.0, -1.59], ["Mo", -12.58, -9.43, -3.13], ["Mo", -11.01, -7.93, -4.75], ["Mo", -9.41, -6.32, -6.29], ["Mo", -12.59, -12.58, -0.01], ["Mo", -11.02, -11.04, -1.61], ["Mo", -9.43, -9.45, -3.21], ["Mo", -7.85, -7.85, -4.74], ["Mo", -6.28, -6.31, -6.28], ["Mo", -4.72, -4.78, -7.86], ["Mo", -12.48, -15.71, 3.12], ["Mo", -11.0, -14.14, 1.55], ["Mo", -9.45, -12.63, -0.01], ["Mo", -7.84, -11.04, -1.6], ["Mo", -6.28, -9.42, -3.16], ["Mo", -4.72, -7.86, -4.73], ["Mo", -3.15, -6.31, -6.3], ["Mo", -9.44, -15.7, 3.16], ["Mo", -7.85, -14.09, 1.55], ["Mo", -6.3, -12.56, -0.01], ["Mo", -4.73, -10.99, -1.59], ["Mo", -3.14, -9.42, -3.15], ["Mo", -1.58, -7.86, -4.74], ["Mo", -6.27, -15.67, 3.15], ["Mo", -4.72, -14.14, 1.58], ["Mo", -3.24, -12.55, 0.01], ["Mo", -1.6, -10.91, -1.6], ["Mo", -14.14, -11.0, 1.55], ["Mo", -1.59, -14.15, 1.65], ["Mo", 1.61, -14.16, 1.6], ["Mo", -15.71, -6.31, -3.15], ["Mo", -14.15, -7.86, -1.6], ["Mo", -12.59, -6.32, -3.13], ["Mo", -12.63, -9.44, -0.01], ["Mo", -11.05, -7.86, -1.65], ["Mo", -9.41, -6.3, -3.19], ["Mo", -7.79, -4.72, -4.73], ["Mo", -12.54, -12.53, 3.09], ["Mo", -11.03, -11.04, 1.57], ["Mo", -7.8, -7.86, -1.66], ["Mo", -6.28, -6.29, -3.16], ["Mo", -4.73, -4.73, -4.72], ["Mo", -10.95, -14.16, 4.67], ["Mo", -9.42, -12.57, 3.08], ["Mo", -7.82, -11.03, 1.59], ["Mo", -6.24, -9.44, -0.02], ["Mo", -4.71, -7.86, -1.59], ["Mo", -3.18, -6.32, -3.18], ["Mo", -1.59, -4.71, -4.81], ["Mo", -9.43, -15.76, 6.28], ["Mo", -7.83, -14.14, 4.67], ["Mo", -6.28, -12.57, 3.13], ["Mo", -4.72, -11.01, 1.55], ["Mo", -3.16, -9.44, -0.01], ["Mo", -1.58, -7.89, -1.6], ["Mo", -4.7, -14.13, 4.71], ["Mo", -3.17, -12.58, 3.13], ["Mo", -1.63, -10.97, 1.6], ["Mo", -0.01, -9.36, -0.09], ["Mo", -1.59, -14.15, 4.74], ["Mo", -0.02, -12.64, 3.21], ["Mo", 1.57, -10.95, 1.59], ["Mo", -14.13, -4.73, -1.59], ["Mo", -14.13, -7.88, 1.53], ["Mo", -12.64, -6.29, -0.02], ["Mo", -11.01, -4.69, -1.53], ["Mo", -12.56, -9.42, 3.13], ["Mo", -11.04, -7.86, 1.63], ["Mo", -7.83, -4.68, -1.59], ["Mo", -6.28, -3.14, -3.15], ["Mo", -11.01, -10.97, 4.69], ["Mo", -9.44, -9.44, 3.18], ["Mo", -7.8, -7.86, 1.64], ["Mo", -6.26, -6.28, -0.02], ["Mo", -4.77, -4.71, -1.58], ["Mo", -3.17, -3.13, -3.16], ["Mo", -11.01, -14.15, 7.87], ["Mo", -7.83, -10.98, 4.69], ["Mo", -6.31, -9.45, 3.13], ["Mo", -4.72, -7.85, 1.5], ["Mo", -3.21, -6.35, -0.02], ["Mo", -7.83, -14.13, 7.89], ["Mo", -6.24, -12.58, 6.28], ["Mo", -4.72, -11.05, 4.7], ["Mo", -3.2, -9.45, 3.1], ["Mo", -1.59, -7.88, 1.55], ["Mo", 0.06, -6.34, 0.0], ["Mo", -3.17, -12.59, 6.25], ["Mo", -1.59, -11.01, 4.68], ["Mo", 0.01, -12.56, 6.27], ["Mo", 1.59, -11.0, 4.75], ["Mo", -14.13, -4.71, 1.53], ["Mo", -12.52, -6.32, 3.12], ["Mo", -11.0, -4.68, 1.51], ["Mo", -9.42, -3.06, -0.01], ["Mo", -12.54, -9.39, 6.27], ["Mo", -10.98, -7.91, 4.73], ["Mo", -9.42, -6.28, 3.17], ["Mo", -7.82, -4.69, 1.6], ["Mo", -6.3, -3.13, -0.01], ["Mo", -10.92, -10.96, 7.9], ["Mo", -9.42, -9.37, 6.29], ["Mo", -7.89, -7.85, 4.72], ["Mo", -6.3, -6.27, 3.11], ["Mo", -4.77, -4.69, 1.57], ["Mo", -3.2, -3.1, 0.0], ["Mo", -1.57, -1.52, -1.56], ["Mo", -9.42, -12.56, 9.5], ["Mo", -7.82, -10.94, 7.88], ["Mo", -6.31, -9.44, 6.32], ["Mo", -3.16, -6.29, 3.16], ["Mo", -0.01, -3.06, 0.0], ["Mo", -1.52, -7.82, 4.74], ["Mo", 0.04, -6.22, 3.17], ["Mo", -12.62, -3.12, 3.12], ["Mo", -12.51, -6.28, 6.32], ["Mo", -9.4, -3.09, 3.11], ["Mo", -7.85, -1.58, 1.58], ["Mo", -7.79, -4.7, 4.73], ["Mo", -6.3, -3.13, 3.15], ["Mo", -4.72, -1.63, 1.58], ["Mo", -14.13, -20.39, -1.57], ["I", -4.75, -17.29, -4.72], ["I", -7.88, -17.27, 1.57], ["I", -1.7, -14.24, -1.71], ["I", 0.07, -12.5, 0.09], ["I", -9.42, -9.47, -0.01], ["I", -9.4, -6.26, 0.0], ["I", -9.41, -12.57, 6.28], ["I", -1.58, -4.72, -1.63], ["I", 0.03, -9.4, 3.15], ["I", -4.71, -7.84, 4.74], ["I", -1.59, -4.73, 1.63], ["I", -11.0, -4.67, 4.7]]}, "run_times": ["relaxations with the learned potential PET-MAD, and not DFT, 4 runs (200 atoms): 21 to 41 s each on 4 vCPUs (AMD EPYC).", "PBEsol relaxation, in VASP, 8 runs (200 atoms): 257 to 3,934 s each on 32 vCPUs (AMD EPYC).", "r²SCAN single point with optical matrix elements, in VASP, 6 runs (200 atoms): 2,181 to 5,329 s each on 32 vCPUs (AMD EPYC, Intel Xeon).", "PBEsol single point with optical matrix elements, in VASP, 6 runs (200 atoms): 1,168 to 5,433 s each on 32 vCPUs (AMD EPYC).", "LDA single point with optical matrix elements, in VASP, 6 runs (200 atoms): 1,130 to 2,897 s each on 32 vCPUs (AMD EPYC)."]}